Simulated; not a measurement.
{"material": "amorphous SiO₂/largely crystalline HfO₂ with an oxide layer of 50% Dy and 50% Hg", "family": "dipole layers between amorphous silica and largely crystalline hafnia", "design": {"dopant": "Hg", "codopant": "Dy", "share": 50}, "added_cations_1e14_per_cm2": {"Dy": 3.63, "Hg": 3.63}, "method": "Learned potentials made this structure. NEP89 quenched the two films, and PET-MAD relaxed them, and then, with every mass set to 25 u, melted the middle of the stack at 5000 K, held it at 3200 K for 4.5 ps, cooled it to 1400 K in 9 ps and then to 100 K, and relaxed it. r²SCAN in our DFT code at 500 eV (PAW, Γ point, dipole correction) then relaxed it for up to 12 steps, towards 0.12 eV/Å. Atoms tagged 0 stayed where the potentials put them, and those tagged 2 moved as one body. The undoped stacks' and crystalline oxides' values were calculated beforehand in our DFT code, with the same PAW files. A threshold shift is the vacuum step of a blank, which is the same stack with a layer of HfO₂, less this stack's. The learned potential is poor for open 4f shells, so it melted Y in place of Dy, and only the DFT relaxation tells the two apart. There Dy is trivalent, with its 4f electrons held in the core, so their levels are left out of the gap.", "check_against_measurements": "This method missed its check: for six elements, differences between mean shifts were 0.32 V off, where 0.25 was allowed and predicting no change gives 0.44. That supports a large change's direction, and not its size. The other quantities are unchecked. Measured with Dy alone, in other stacks: about −0.25 V from a 1 nm cap, of which an unknown share reached the interface (Van Elshocht et al., Journal of Vacuum Science and Technology B 27, 209, 2009). No measured shift was compared for Hg.", "limits": "There is no silicon channel, gate metal or fixed charge, and the layer was put at the interface by hand. The potentials have no explicit long-range electrostatics. PET-MAD's energies favour large dipoles more than r²SCAN's do, so it probably exaggerates differences between layers. The slab's free faces can set its gap. The melt's height is fixed by an assumed volume for each oxide, which the added thickness mostly repeats.", "note": "This is one small glass. Its step scatters from glass to glass by 0.6 to 1.2 V, depending on the layer, so only the mean of many is a prediction. A state's shares are as our DFT code divides it among the atoms, and another division would give other shares.", "caution": "Some of these results are doubtful; see the notes after them.", "zero_of_the_shifts": "The blank only adds HfO₂ to HfO₂, which should shift nothing, yet its vacuum step lies 0.26 ± 0.05 V from that of the stack with no layer, for an unknown cause. So the zero of these shifts is unsure by about that much, and those from the blank were mostly more negative than the measured ones.", "r2SCAN": {"vacuum_step_hafnia_less_silica_eV": -1.371, "slab_gap_eV": 2.776, "highest_filled_state_shares": {"O": 0.81, "Si": 0.0, "Hf": 0.01, "Dy": 0.02, "Hg": 0.16}, "lowest_empty_state_shares": {"O": 0.52, "Si": 0.01, "Hf": 0.02, "Dy": 0.03, "Hg": 0.41}, "threshold_shift_V": -0.149, "largest_force_left_eV_per_angstrom": 0.047, "dopants": {"Dy": {"effective_coordination_number": 5.21, "oxygen_bond_angstrom": 2.243, "share_of_its_oxygens_on_Si": 0.21, "share_of_its_oxygens_on_Hf": 0.63}, "Hg": {"effective_coordination_number": 2.15, "oxygen_bond_angstrom": 2.029, "share_of_its_oxygens_on_Si": 0.0, "share_of_its_oxygens_on_Hf": 0.57}}, "Si_O_Si_bridges": 46, "oxygens_on_one_Si": 4, "O_O_bonds": 0}, "structure_from_the_learned_potentials": {"cell_angstrom": [10.5, 10.5, 29.0], "elements": "O Si O Si O O O Si O O Si Si O O Si Si O Si O Si O O O O O O Si O O Si Si O Si O O O O O O O O O Si O Si Si Si Si O O O O O O O O Si Si O O O O Si Si O O Si O O O O Si O O Hf O Hf O O O O O O O Hf Hf O Hf O O O O O O O O O O O Hf O Hf O O O Hf Hf O Hf O Hf O O O O Hf O O O O O Hf Hf Hf O Hf O Hf O O O O O Hf Hf O Hf Hf Hf O Hf O Hf O O Dy O Hg Hg O Dy Hg O O O O O Hg Dy Dy O O", "tags": "100110101110011100010110001110011100100000011001011110001000101100111110121121111111111222122111222222212111222122212121222111112221211222211122111111111111111111", "positions_angstrom": [[6.02, 1.169, 12.131], [8.084, 5.656, 6.557], [2.458, 1.23, 7.753], [0.636, 1.535, 12.131], [4.332, 6.099, 9.845], [4.621, 7.228, 5.462], [2.482, 3.076, 9.806], [8.967, 0.831, 7.141], [3.958, 7.152, 12.139], [5.687, 8.155, 10.363], [2.91, 3.392, 11.34], [7.81, 8.662, 6.759], [7.625, 8.585, 8.392], [8.354, 6.736, 10.435], [2.462, 6.485, 12.106], [6.548, 9.145, 9.469], [8.011, 5.58, 8.185], [2.859, 3.557, 5.724], [8.404, 7.239, 6.23], [7.906, 6.477, 11.964], [5.014, 1.647, 7.2], [6.905, 7.0, 14.865], [7.388, 9.89, 10.628], [6.356, 9.006, 6.127], [0.539, 3.223, 7.922], [4.599, 8.04, 7.926], [5.942, 2.496, 11.222], [9.343, 4.344, 10.151], [6.315, 6.143, 11.895], [5.016, 5.669, 5.876], [3.93, 6.607, 8.352], [8.291, 7.964, 12.571], [1.241, 7.375, 9.248], [2.521, 4.882, 11.804], [9.648, 1.973, 6.193], [4.716, 5.544, 7.454], [0.754, 0.855, 10.614], [10.43, 6.488, 8.91], [6.643, 5.344, 5.792], [5.637, 10.237, 8.715], [2.336, 6.854, 8.11], [2.965, 3.714, 7.336], [6.07, 1.26, 8.347], [7.309, 3.31, 11.532], [5.103, 6.854, 11.068], [10.417, 3.417, 6.403], [4.815, 8.59, 6.396], [8.453, 9.362, 11.698], [9.85, 0.458, 8.436], [9.811, 9.343, 10.854], [8.337, 10.429, 12.941], [2.041, 2.381, 12.281], [1.673, 7.133, 10.804], [3.967, 4.629, 5.129], [7.546, 1.38, 7.7], [0.984, 8.976, 9.001], [6.856, 0.6, 13.396], [3.644, 0.997, 6.611], [3.87, 9.921, 6.181], [9.304, 4.615, 6.172], [4.524, 3.229, 11.545], [1.226, 3.705, 5.42], [9.076, 5.755, 9.383], [8.853, 3.803, 11.613], [8.76, 9.914, 6.354], [3.258, 1.998, 5.364], [0.102, 10.186, 9.677], [5.997, 9.856, 13.988], [5.941, 2.193, 9.638], [9.885, 2.657, 12.112], [0.506, 0.484, 13.352], [2.073, 2.758, 8.288], [10.418, 7.396, 15.218], [3.092, 9.238, 22.049], [4.858, 4.034, 18.603], [8.289, 8.018, 20.197], [1.339, 8.124, 22.334], [8.134, 0.158, 19.447], [1.366, 2.641, 20.193], [2.685, 7.749, 18.024], [6.499, 4.68, 19.521], [8.502, 5.92, 18.858], [4.808, 2.593, 20.225], [4.74, 7.888, 20.151], [3.182, 1.192, 19.682], [3.064, 6.632, 19.675], [1.353, 7.968, 20.193], [10.09, 0.21, 23.437], [8.339, 4.308, 23.863], [4.838, 4.308, 23.871], [8.256, 9.396, 16.122], [8.341, 1.502, 23.812], [1.342, 9.562, 23.861], [4.841, 6.169, 18.456], [0.913, 5.538, 19.25], [3.164, 2.53, 18.13], [10.089, 9.238, 22.048], [8.338, 9.56, 23.863], [4.839, 6.751, 23.814], [3.091, 5.458, 23.439], [10.087, 1.461, 21.853], [3.092, 0.207, 23.44], [1.337, 6.752, 23.806], [6.453, 2.429, 18.116], [1.336, 1.504, 23.81], [10.116, 1.383, 19.656], [10.016, 6.818, 19.757], [6.658, 8.155, 18.042], [6.59, 0.208, 23.44], [3.092, 3.988, 22.048], [8.338, 2.872, 22.337], [10.141, 8.021, 18.142], [6.586, 3.989, 22.05], [3.091, 1.461, 21.857], [4.84, 9.559, 23.867], [1.539, 3.828, 18.462], [6.584, 6.712, 21.858], [4.981, 0.055, 19.619], [6.587, 9.24, 22.047], [10.173, 0.049, 18.041], [10.089, 6.71, 21.853], [8.338, 8.123, 22.337], [6.588, 5.457, 23.441], [1.286, 9.317, 18.435], [8.076, 4.313, 16.209], [6.28, 8.745, 15.566], [1.367, 9.33, 16.028], [4.606, 8.947, 18.082], [1.342, 4.31, 23.863], [3.091, 6.711, 21.856], [4.843, 1.502, 23.816], [3.169, 4.667, 19.5], [8.341, 6.749, 23.807], [6.593, 6.681, 19.584], [8.492, 9.197, 18.138], [10.091, 3.986, 22.048], [4.84, 8.121, 22.338], [1.341, 2.872, 22.336], [10.091, 5.458, 23.436], [5.655, 10.302, 16.921], [6.536, 1.31, 19.795], [8.39, 2.563, 20.214], [4.839, 2.871, 22.34], [6.588, 1.463, 21.856], [4.938, 3.942, 16.533], [2.1, 7.121, 15.704], [8.731, 5.189, 12.552], [2.687, 3.457, 15.46], [2.605, 0.281, 15.37], [1.802, 4.899, 16.586], [9.982, 9.451, 14.717], [5.922, 5.471, 15.653], [7.135, 1.685, 14.523], [3.04, 10.303, 18.091], [1.352, 0.17, 19.945], [10.264, 2.846, 18.216], [4.413, 8.16, 16.134], [9.243, 5.822, 15.61], [8.254, 3.856, 18.289], [5.727, 1.821, 16.084], [3.79, 1.832, 14.87], [1.955, 6.759, 13.588]]}, "structure_after_r2SCAN": {"cell_angstrom": [10.5, 10.5, 29.0], "elements": "O Si O Si O O O Si O O Si Si O O Si Si O Si O Si O O O O O O Si O O Si Si O Si O O O O O O O O O Si O Si Si Si Si O O O O O O O O Si Si O O O O Si Si O O Si O O O O Si O O Hf O Hf O O O O O O O Hf Hf O Hf O O O O O O O O O O O Hf O Hf O O O Hf Hf O Hf O Hf O O O O Hf O O O O O Hf Hf Hf O Hf O Hf O O O O O Hf Hf O Hf Hf Hf O Hf O Hf O O Dy O Hg Hg O Dy Hg O O O O O Hg Dy Dy O O", "tags": "100110101110011100010110001110011100100000011001011110001000101100111110121121111111111222122111222222212111222122212121222111112221211222211122111111111111111111", "positions_angstrom": [[5.954, 1.226, 11.952], [8.084, 5.656, 6.557], [2.458, 1.23, 7.753], [0.57, 1.592, 12.076], [4.322, 6.108, 9.845], [4.621, 7.228, 5.462], [2.466, 3.108, 9.795], [8.967, 0.831, 7.141], [3.929, 7.145, 12.148], [5.679, 8.174, 10.378], [2.868, 3.438, 11.328], [7.81, 8.662, 6.759], [7.625, 8.585, 8.392], [8.337, 6.774, 10.409], [2.414, 6.521, 12.093], [6.541, 9.144, 9.461], [8.011, 5.58, 8.185], [2.859, 3.557, 5.724], [8.404, 7.239, 6.23], [7.866, 6.528, 11.93], [5.014, 1.647, 7.2], [6.53, 7.269, 14.686], [7.381, 9.939, 10.578], [6.356, 9.006, 6.127], [0.539, 3.223, 7.922], [4.599, 8.04, 7.926], [5.893, 2.598, 11.132], [9.337, 4.38, 10.14], [6.29, 6.142, 11.862], [5.016, 5.669, 5.876], [3.93, 6.607, 8.352], [8.202, 8.022, 12.528], [1.238, 7.38, 9.231], [2.458, 4.913, 11.82], [9.648, 1.973, 6.193], [4.716, 5.544, 7.454], [0.734, 0.885, 10.582], [10.43, 6.488, 8.91], [6.643, 5.344, 5.792], [5.637, 10.237, 8.715], [2.336, 6.854, 8.11], [2.965, 3.714, 7.336], [6.07, 1.26, 8.347], [7.26, 3.393, 11.471], [5.074, 6.871, 11.07], [10.417, 3.417, 6.403], [4.815, 8.59, 6.396], [8.406, 9.42, 11.678], [9.85, 0.458, 8.436], [9.788, 9.384, 10.87], [8.188, 10.5, 12.908], [1.978, 2.422, 12.237], [1.674, 7.162, 10.776], [3.967, 4.629, 5.129], [7.546, 1.38, 7.7], [0.984, 8.976, 9.001], [6.696, 0.709, 13.284], [3.644, 0.997, 6.611], [3.87, 9.921, 6.181], [9.304, 4.615, 6.172], [4.488, 3.326, 11.512], [1.226, 3.705, 5.42], [9.068, 5.783, 9.377], [8.805, 3.86, 11.588], [8.76, 9.914, 6.354], [3.258, 1.998, 5.364], [0.094, 10.188, 9.674], [5.734, 10.042, 13.836], [5.899, 2.288, 9.556], [9.823, 2.705, 12.072], [0.365, 0.572, 13.3], [2.073, 2.758, 8.288], [10.124, 7.656, 15.02], [2.577, 9.631, 21.781], [4.354, 4.39, 18.308], [7.795, 8.399, 19.922], [0.825, 8.517, 22.067], [7.646, 0.557, 19.231], [0.858, 3.037, 19.935], [2.22, 8.122, 17.823], [5.999, 5.033, 19.239], [8.008, 6.272, 18.631], [4.311, 2.984, 19.953], [4.247, 8.26, 19.886], [2.678, 1.581, 19.436], [2.559, 6.976, 19.433], [0.843, 8.348, 19.945], [9.576, 0.604, 23.17], [7.824, 4.701, 23.596], [4.323, 4.701, 23.603], [7.813, 9.653, 15.958], [7.827, 1.895, 23.544], [0.827, 9.955, 23.593], [4.331, 6.506, 18.211], [0.451, 5.94, 18.944], [2.656, 2.89, 17.868], [9.574, 9.631, 21.78], [7.824, 9.953, 23.595], [4.324, 7.144, 23.546], [2.576, 5.851, 23.172], [9.572, 1.854, 21.585], [2.577, 0.6, 23.172], [0.822, 7.145, 23.538], [5.981, 2.797, 17.839], [0.821, 1.897, 23.542], [9.604, 1.764, 19.389], [9.535, 7.176, 19.494], [6.166, 8.473, 17.786], [6.075, 0.602, 23.172], [2.578, 4.381, 21.781], [7.823, 3.266, 22.07], [9.651, 8.386, 17.899], [6.071, 4.382, 21.782], [2.577, 1.854, 21.59], [4.326, 9.952, 23.599], [1.046, 4.194, 18.197], [6.07, 7.105, 21.59], [4.493, 0.444, 19.406], [6.072, 9.633, 21.78], [9.662, 0.406, 17.787], [9.575, 7.103, 21.585], [7.824, 8.517, 22.069], [6.074, 5.85, 23.174], [0.795, 9.691, 18.194], [7.653, 4.651, 15.915], [5.873, 8.966, 15.453], [1.01, 9.654, 15.911], [4.12, 9.34, 17.89], [0.828, 4.703, 23.595], [2.576, 7.104, 21.588], [4.328, 1.895, 23.548], [2.672, 5.016, 19.242], [7.826, 7.142, 23.539], [6.084, 7.02, 19.329], [7.992, 9.548, 17.972], [9.576, 4.379, 21.78], [4.325, 8.514, 22.071], [0.827, 3.265, 22.068], [9.576, 5.851, 23.169], [5.232, 10.653, 16.728], [6.038, 1.706, 19.535], [7.884, 2.967, 19.948], [4.324, 3.264, 22.072], [6.074, 1.856, 21.588], [4.494, 4.236, 16.236], [1.779, 7.419, 15.583], [8.696, 5.245, 12.524], [2.289, 3.755, 15.202], [2.26, 0.58, 15.17], [1.421, 5.211, 16.348], [9.635, 9.713, 14.708], [5.495, 5.732, 15.357], [6.924, 1.845, 14.37], [2.563, 10.673, 17.897], [0.838, 0.57, 19.687], [9.77, 3.214, 17.951], [3.948, 8.516, 15.944], [8.897, 6.117, 15.398], [7.767, 4.226, 18.011], [5.376, 2.114, 15.802], [3.435, 2.132, 14.656], [1.836, 6.83, 13.532]]}, "notes_on_the_results": {"known_limit": "Where our DFT code holds a lanthanide's 4f shell in the core, it uses pslibrary's PAW files with an added f projector. That projector was set by agreement with VASP, so a repeat in VASP isn't wholly independent. "}, "run_times": ["melt and quench of 2 cells with the learned potential PET-MAD, 64 runs (162 atoms): 2,277 to 5,205 s each on 4 vCPUs (AMD EPYC, Intel Xeon).", "r²SCAN relaxation in our DFT code, 122 runs (162 atoms): 187 to 1,549 s each on 16 vCPUs (AMD EPYC, Intel Xeon).", "HSE06 single point in our DFT code, 3 runs (162 atoms): 560 to 1,473 s each on 16 vCPUs (AMD EPYC, Intel Xeon)."]}